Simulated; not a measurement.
{"formula": "Al2O3", "space_group": "R-3c", "property": "point defect", "of": {"defect": "S on O's site"}, "method": {"name": "HSE06 supercell at one k-point, with the atoms relaxed from where r²SCAN left them after a search in PBEsol, and corrected for its size, with r²SCAN's changes of energy in a larger supercell of 190 atoms", "program": "VASP 6.6.1, with our DFT code for the band gap and the permittivities, and pydefect 0.10.1 for the correction", "known_error": "This sort of defect wasn't checked systematically, but donors' levels deeper than 0.1 eV were 0.3 eV from measured ones on average, and anion vacancies' 0.5 eV; those tests had no larger supercell and no relaxation in the hybrid."}, "notes": ["Charges from +4 to −2 were calculated, in a supercell of 80 atoms whose images lie 9.5 Å apart. There, at one mean-value k-point, away from Γ, VASP relaxed 35 defect structures with PBEsol, and then, with r²SCAN, the best at each charge that the defect held. A relaxation stops, often at its first step in the second functional, once it is predicted to gain under 4 meV more in the first or 8 meV in the second, and that gain is counted. One that runs out of steps may have up to 50 meV left. The size correction (after Kumagai and Oba) uses a static permittivity of 9.3 to 11.3 by axis.", "No charge more positive than +4 was calculated, though it may reach one, so a level may be missing. An electron that might trap itself beside it wasn't sought. Only the nearest neighbours are listed, so longer bonds may be left out.", "The remaining notes are on the crystal's structure and ground state.", "The gap in r²SCAN is typically 20 to 30% too narrow, by our tests."], "caution": "Some of these results are doubtful; see the notes after them.", "values": {"host_band_gap_eV": 8.09, "stable_charges": [4, 2, 0], "further_charges_may_be_stable": true, "transition_levels": [{"charges": "+4/+2", "above_valence_band_eV": 1.21, "below_conduction_band_eV": 6.88}, {"charges": "+2/0", "above_valence_band_eV": 1.82, "below_conduction_band_eV": 6.27}]}, "structure": {"cell": {"a": 4.759, "c": 12.995}, "sites": [["Al", "12c", 0, 0, 0.1481], ["O", "18e", 0.3064, 0, 0.25]], "relaxed_in": "r²SCAN", "starting_structure": "a measured one from the Crystallography Open Database"}, "ground_state": {"method": "r²SCAN", "program": "our DFT code", "energy_above_hull_meV_per_atom": 0, "magnetic_order": "none"}, "notes_on_the_results": {"notes": ["VASP then relaxed the perfect cell and five of the defect's structures in HSE06, on the same lattice. The perfect cell's atoms hardly moved. The valence-band top is the perfect cell's highest level, moved by r²SCAN's step from its k-point to the true top, and the gap of 8.1 eV is HSE06's by our DFT code.", "With r²SCAN, VASP also relaxed the states that are stable or nearly so in a larger supercell, of 190 atoms whose images lie 12.7 Å apart, and corrected them likewise. That changed their energies by −0.01 eV at +4, −0.05 eV at +3, −0.04 eV at +2, −0.07 eV at +1 and −0.08 eV at 0. HSE06 wasn't run in that cell, and its energies at those charges are given the same changes.", "As the Fermi level rises through the gap, the defect's charge goes from +4 to +2, then 0. (+4/+2) lies 1.21 eV above the valence-band top and 6.88 eV below the conduction-band bottom. It takes more than one electron at once (negative U), and there the charge +3 lies 0.48 eV higher. (+2/0) lies 1.82 eV above the valence-band top and 6.27 eV below the conduction-band bottom. It takes more than one electron at once, but there the charge +1 lies 0.04 eV higher, so near that a negative U isn't shown. No negative state was found to be stable in the gap.", "Counting from the valence-band top, the study from r²SCAN's energies, in the same gap, has (+4/+2) at 1.16 eV; (+2/+1) at 1.66 eV; (+1/0) at 2.00 eV.", "At a charge of 0, it has 4 Al at 2.09 to 2.17 Å, where O had 4 Al at 1.86 to 1.97 Å. At a charge of +2, it has 1 O at 1.70 Å, where O had 4 Al at 1.86 to 1.97 Å, and lies 0.4 Å off the site, and one O atom has moved 0.7 Å towards the defect's site. At a charge of +4, it has 2 O at 1.59 Å, where O had 4 Al at 1.86 to 1.97 Å, and lies 1.3 Å off the site, and one Al atom has moved 1.2 Å away from the defect's site.", "The defect's own relaxation in HSE06 gained 0.02 eV at +4, 0.03 eV at +3, 0.02 eV at +2, 0.01 eV at +1 and 0.01 eV at 0.", "The following capture's numbers are only for information, and aren't settled, since one of its two states isn't counted as stable. At a charge of +2 the defect can capture an electron from the conduction-band bottom, which frees 6.23 eV. The atoms then move, by 3.9 amu^½ Å in mass-weighted distance, and give 3.46 eV to phonons, so the emission peaks at 2.77 eV. Of that relaxation, 0.45 eV is the correction for the cell's size, mostly for the ions' polarisation beyond it. The motion and its forces are only those within the cell. By the forces that set off that motion, the phonons' mean energy is 68 meV, and so the Huang–Rhys factor is 51. That makes the band 1.14 eV wide at half its height in the cold, and 1.23 eV at 300 K. The two states' parabolas cross 0.56 eV up, which is the classical barrier to capture without light. Any error in HSE06's gap passes into these energies. This capture is at the level (+2/+1), 1.86 eV above the valence-band top and 6.23 eV below the conduction-band bottom. That isn't among the levels above, since the state at a charge of +1 misses being stable by 0.04 eV where it comes nearest. In that state, with one unpaired electron and 60% of the atoms' spin on one S, it has 4 Al at 2.11 to 2.28 Å, where O had 4 Al at 1.86 to 1.97 Å.", "HSE06 often makes so wide a gap too narrow, by a few tenths of an eV or, in the widest, by over 2 eV, so levels may lie further from one edge or both than is given, and one just inside the true gap may be missed."]}, "run_times": {"this_property": ["Our DFT code, r²SCAN single point (10 atoms, 100 k-points): 6 s on 4 vCPUs (Intel Xeon).", "Our DFT code, HSE06 single point with band energies (10 atoms, 4×4×4 k-mesh, bands at 1 k-point): 9 s on 16 vCPUs (AMD EPYC).", "Our DFT code, r²SCAN single point with band energies (10 atoms, 6×6×6 k-mesh, bands at 4 k-points): 5 s on 4 vCPUs (Intel Xeon).", "Our DFT code, r²SCAN DFPT Γ-point phonons, permittivity and Born charges with their ground state (10 atoms, 100 k-points, 100-point k-mesh for the density and further k-points of its own for the field's response): 9 s on 16 vCPUs (AMD EPYC).", "pydefect, finite-size charge corrections, 48 runs: 2 to 4 s each on 4 vCPUs, summing to 1.9 min.", "Its runs, timed or not, include those on the perfect crystal, and the semilocal search for the defect's structures."]}}